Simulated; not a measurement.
{"formula": "ZrRu6P4", "space_group": "P-6m2", "property": "relaxed structure and formation energy", "method": {"name": "r²SCAN", "program": "dft", "known_error": "On compounds other than oxides and halides in our tests, it missed measured formation enthalpies by 0.06 eV per atom and volumes by 1.6% on average. Its competing phases and elements may have used any of our builds. Put on one zero, their energies agreed within 0.13 meV per atom in nine of ten, but about one magnetic run in fifty ended in another state."}, "notes": ["A learned potential took the relaxation's first steps, and DFT finished it. No distortion of lower symmetry was looked for, except any that an order of spins or orbitals brings, so the crystal may be unstable against one.", "The hull is built from a list of measured and predicted phases of these elements, in the same method. Most of those were relaxed by a learned potential and then loosely by DFT, which in a few left the potential's cell as it was.", "In our tests the cohesive energies of 22 transition metals missed by 0.4 eV per atom on average, and a compound carries its elements' errors in proportion.", "The states at the Fermi level are averaged over about 0.1 eV.", "A label such as Ru1 counts that element's sites, in the structure's order.", "The formation energy is relative to ω-Zr (lower in r²SCAN than its usual form), hcp Ru and black P (measured enthalpies usually start from red P or else from white P, which lies higher).", "Our list of phases has no other structure of this formula, so none was compared."], "structure": {"cell": {"a": 6.841, "c": 3.707}, "sites": [["Zr", "1a", 0, 0, 0], ["Ru", "3j", 0.5336, 0.4664, 0], ["Ru", "3k", 0.1957, 0.8043, 0.5], ["P", "1c", "1/3", "2/3", 0], ["P", "3k", 0.8109, 0.1891, 0.5]], "relaxed_in": "r²SCAN", "before_relaxation": {"source": "a calculated one, made by putting other elements into a structure from the Materials Project or the Crystallography Open Database and relaxing it with the learned potential PET-OMat", "space_group": "P-6m2", "cell": {"a": 6.882, "c": 3.706}, "sites": [["Zr", "1a", 0, 0, 0], ["Ru", "3j", 0.5341, 0.4659, 0], ["Ru", "3k", 0.1951, 0.8049, 0.5], ["P", "1c", "1/3", "2/3", 0], ["P", "3k", 0.8103, 0.1897, 0.5]]}}, "values": {"formation_energy_eV_per_atom": -0.781, "energy_above_hull_meV_per_atom": 12, "cohesive_energy_eV_per_atom": 5.96, "band_gap_eV": 0.0, "states_at_fermi_level_per_eV_per_atom": 0.36, "unenhanced_sommerfeld_coefficient_mJ_per_K2_per_mol_of_atoms": 0.85, "density_g_per_cm3": 9.08, "volume_Å3_per_atom": 13.66, "magnetic_order": "none", "dimensions_of_bonding": 3, "is_polar": false, "nearest_neighbours_Å": {"Ru–P": 2.28, "Zr–P": 2.91}, "neighbours": {"Zr": "6 P at 2.91 Å, 12 Ru (6 at 2.97 and 6 at 3.44 Å) and 2 Zr at 3.71 Å [ZrP₆ trigonal prism]", "Ru1": "5 P (1 at 2.37 and 4 at 2.48 Å), 6 Ru (2 at 2.73 and 4 at 2.80 Å) and 2 Zr at 3.44 Å", "Ru2": "4 P (2 at 2.28 and 2 at 2.47 Å), 6 Ru (4 at 2.80 and 2 at 2.83 Å) and 2 Zr at 2.97 Å [RuP₄ tetrahedron, angles 97 to 117°]", "P1": "9 Ru (3 at 2.37 and 6 at 2.47 Å)", "P2": "6 Ru (2 at 2.28 and 4 at 2.48 Å) and 2 Zr at 2.91 Å"}, "lowest_mixture_of_other_formulas": [{"formula": "Zr2Ru12P7", "space_group": "P-6", "share_of_atoms": 0.904, "formation_energy_eV_per_atom": -0.795, "structure_is_by_analogy": true}, {"formula": "RuP2", "space_group": "Pnnm", "share_of_atoms": 0.086, "formation_energy_eV_per_atom": -0.69, "structure_is_from": "the Materials Project"}, {"formula": "ZrP", "space_group": "P6_3/mmc", "share_of_atoms": 0.01, "formation_energy_eV_per_atom": -1.557, "structure_is_from": "the Materials Project"}], "energy_above_that_mixture_meV_per_atom": 12}, "notes_on_the_results": {"notes": ["Through its 6 P, Zr shares faces with 2 Zr, edges with 12 Ru, and corners with 12 Ru. Through its 5 P, Ru1 shares edges with 2 Zr and 8 Ru, and corners with 4 Zr and 12 Ru (Ru–P–Ru 120 to 136°). Through its 4 P, Ru2 shares edges with 2 Zr and 6 Ru, and corners with 14 Ru (Ru–P–Ru 97 to 141°).", "No lower state came from starting with parallel or opposed spins."]}, "run_times": {"relaxation_and_ground_state": ["r²SCAN single point, 9 runs: from 8 s (11 atoms, 250 k-points, light settings) to 30 s (22 atoms, 5×5×5 k-mesh, spin-polarised, light settings) on 4 vCPUs (AMD EPYC), summing to 2.5 min.", "r²SCAN single point, 3 runs (22 atoms, 180 k-points, spin-polarised, light settings): 25 to 72 s each on 16 vCPUs, summing to 2.2 min.", "r²SCAN relaxation (11 atoms, 360 k-points, 4 steps): 9 s on 16 vCPUs (AMD EPYC).", "r²SCAN single point with band energies (11 atoms, 396 k-points, bands at 148 k-points): 10 s on 16 vCPUs (AMD EPYC).", "Together these used 50 vCPU-minutes."]}}